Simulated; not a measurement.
{"material": "amorphous Zr₀.₇Zn₀.₃O₁.₂₄N₀.₃₁ on 4H-SiC", "family": "amorphous insulators on GaN and silicon carbide", "design": {"channel": "4H-SiC", "host": "Zr", "guest": "Zn", "share": 0.3, "nitrogen": 0.2}, "what": "one cell of amorphous Zr₀.₇Zn₀.₃O₁.₂₄N₀.₃₁", "formula": "Zn13Zr30N14O52", "method": "Quenched from the melt with the learned potential PET-MAD, which also gave the vibrations, and relaxed with its cell in r²SCAN (our DFT code). The gap with vibrations is from one snapshot, so its difference from the gap at rest is noisy. A gap is at Γ. It passes over one filled level for every 20 anions, and up to as many empty ones that are spread over fewer than ten atoms. The optical permittivity is from r²SCAN in VASP.", "check_against_measurements": {"summary": "Barriers for holes were compared with 18 photoemission values from three groups, mostly of simple oxides on GaN. A change of insulator within one group's values was 0.63 eV off, against 1.03 eV for predicting no change, but among the metal oxides alone it was hardly better than predicting no change. Barriers for electrons failed the same check (1.6 eV off, no better than no change), and oxynitrides, the interface's own dipole and the other properties are unchecked.", "properties": {"barrier for holes": {"bar": "missed, with an error in a change of 0.63 eV, where 0.5 was allowed and predicting no change gives 1.03", "least_change_taken_as_resolved": "0.65 eV"}}, "failed": {"barrier for electrons": "an error in a change of 1.63 eV, against a bar of 0.50 and 1.60 for predicting no change"}}, "known_limit": "Against 12 measured cases on GaN and SiC, ten of this method's conduction edges were within about 0.8 eV, as often high as low. MgO's was about 3 eV too low, and that of an oxide of Al and Ti 1.5 eV too high. So a change in the barrier for electrons between insulators was no better than predicting none.", "caveats": ["By our own rule, a cell is partly crystallised if its cations' strongest Bragg peak is over half a perfect crystal's. Glassy ones have 0.15 to 0.4 of it, and some lie between.", "The hybrid's gaps of these glasses can miss those of real films by about 2 eV either way. Silica's is 9.9 eV against a measured 8.9 (Afanas'ev and Stesmans, 2000), and MgO's barriers on GaN are 2.3 eV for holes and 0.1 for electrons, against a measured 1.2 and 2.8 (Supardan and colleagues, 2019)."], "quench_ps": 13.8, "partly_crystallised": false, "density_g_cm3": 5.408, "optical_permittivity_zz": 4.98, "gap_ev": {"r2scan": 3.317, "hse06": 4.254, "dielectric_dependent_pbe0": 4.585, "dielectric_dependent_pbe0_with_vibrations": 3.933}, "cations": {"Zn": {"anions_around": 3.846, "median_bond_angstrom": 2.012}, "Zr": {"anions_around": 6.167, "median_bond_angstrom": 2.144}}, "largest_force_left_ev_angstrom": 0.06, "structure_from_learned_potential": {"lattice_angstrom": [[11.219, 0.0, 0.0], [0.0, 11.219, 0.0], [0.0, 0.0, 11.219]], "sites_fractional": [["Zr", 0.3602, 0.4526, 0.6679], ["O", 0.2044, 0.7508, 0.4733], ["N", 0.5098, 0.5586, 0.0431], ["Zr", 0.7769, 0.4148, 0.0736], ["Zn", 0.0488, 0.7326, 0.3956], ["Zr", 0.3187, 0.6267, 0.9397], ["O", 0.2136, 0.5717, 0.6567], ["Zr", 0.93, 0.9068, 0.867], ["Zr", 0.825, 0.7872, 0.6307], ["O", 0.5891, 0.9952, 0.728], ["Zn", 0.3942, 0.5141, 0.3999], ["N", 0.4324, 0.0816, 0.1125], ["Zr", 0.2899, 0.9125, 0.4682], ["Zn", 0.2597, 0.893, 0.8993], ["Zr", 0.6501, 0.6071, 0.7587], ["Zn", 0.5441, 0.5362, 0.2182], ["Zr", 0.8932, 0.864, 0.1523], ["Zr", 0.4721, 0.8487, 0.7375], ["Zr", 0.1841, 0.0895, 0.719], ["O", 0.9011, 0.9458, 0.6917], ["O", 0.8659, 0.2634, 0.1561], ["O", 0.7507, 0.6936, 0.4591], ["O", 0.3737, 0.9129, 0.2917], ["Zr", 0.2661, 0.043, 0.2082], ["O", 0.6287, 0.7571, 0.6485], ["O", 0.7176, 0.9863, 0.1328], ["Zn", 0.0723, 0.4901, 0.6753], ["O", 0.0753, 0.2973, 0.9926], ["O", 0.9865, 0.4645, 0.8151], ["N", 0.3048, 0.7541, 0.8068], ["N", 0.6141, 0.1499, 0.3075], ["O", 0.2737, 0.4238, 0.4762], ["O", 0.8028, 0.2842, 0.9432], ["O", 0.6169, 0.4282, 0.7986], ["Zr", 0.0988, 0.6261, 0.1249], ["O", 0.4322, 0.8285, 0.5587], ["O", 0.0204, 0.741, 0.7775], ["N", 0.936, 0.0098, 0.0331], ["O", 0.0625, 0.2894, 0.3441], ["Zr", 0.1591, 0.7483, 0.6633], ["O", 0.4931, 0.3908, 0.3106], ["Zr", 0.7542, 0.0299, 0.3844], ["N", 0.4806, 0.6483, 0.3444], ["Zr", 0.5457, 0.9649, 0.1943], ["Zr", 0.7585, 0.0681, 0.6772], ["O", 0.1632, 0.9915, 0.3564], ["N", 0.3455, 0.4593, 0.8521], ["Zr", 0.2732, 0.2338, 0.4854], ["O", 0.6101, 0.8959, 0.3529], ["Zn", 0.1044, 0.4541, 0.3987], ["O", 0.1899, 0.9259, 0.6253], ["O", 0.7638, 0.7357, 0.1563], ["Zn", 0.5127, 0.1221, 0.4385], ["O", 0.9963, 0.4232, 0.544], ["O", 0.4992, 0.2233, 0.8489], ["Zr", 0.0999, 0.1039, 0.9898], ["N", 0.7364, 0.4006, 0.4831], ["O", 0.714, 0.4788, 0.2307], ["O", 0.6235, 0.1616, 0.582], ["O", 0.6091, 0.3089, 0.0779], ["N", 0.804, 0.2556, 0.6936], ["O", 0.5056, 0.5502, 0.6387], ["Zn", 0.2406, 0.3392, 0.9297], ["O", 0.1396, 0.5947, 0.9536], ["O", 0.9785, 0.7263, 0.5514], ["O", 0.7869, 0.05, 0.8644], ["O", 0.149, 0.4793, 0.2188], ["O", 0.0331, 0.1625, 0.7983], ["Zr", 0.464, 0.1339, 0.694], ["Zr", 0.0246, 0.1151, 0.3754], ["Zr", 0.9222, 0.6247, 0.885], ["Zr", 0.9245, 0.2976, 0.8185], ["N", 0.3749, 0.0818, 0.5249], ["O", 0.2735, 0.251, 0.6774], ["Zn", 0.8799, 0.29, 0.5338], ["Zr", 0.792, 0.118, 0.0326], ["O", 0.5118, 0.815, 0.1068], ["Zn", 0.6643, 0.3272, 0.345], ["O", 0.9055, 0.9786, 0.2972], ["Zn", 0.4024, 0.0997, 0.9424], ["O", 0.9614, 0.7653, 0.005], ["O", 0.7404, 0.9331, 0.5382], ["O", 0.963, 0.5704, 0.3575], ["Zn", 0.389, 0.738, 0.2273], ["Zr", 0.5798, 0.7565, 0.4615], ["O", 0.1082, 0.1462, 0.1726], ["Zr", 0.4656, 0.2538, 0.1919], ["O", 0.0291, 0.7669, 0.2293], ["N", 0.3624, 0.0044, 0.7872], ["O", 0.2162, 0.9698, 0.0522], ["O", 0.2742, 0.6895, 0.1125], ["O", 0.5492, 0.7328, 0.8657], ["O", 0.3685, 0.3273, 0.0606], ["O", 0.8004, 0.7735, 0.8291], ["Zr", 0.6473, 0.3448, 0.6327], ["O", 0.3208, 0.1988, 0.3038], ["O", 0.1245, 0.1473, 0.5338], ["O", 0.467, 0.3151, 0.5967], ["Zr", 0.8477, 0.545, 0.504], ["Zr", 0.5028, 0.386, 0.942], ["Zn", 0.849, 0.597, 0.228], ["N", 0.8703, 0.1352, 0.4694], ["N", 0.9399, 0.5051, 0.0922], ["O", 0.7483, 0.57, 0.9434], ["Zr", 0.0378, 0.3389, 0.1639], ["O", 0.1047, 0.9645, 0.8511], ["N", 0.8125, 0.5885, 0.6829], ["O", 0.2433, 0.1667, 0.8978], ["Zr", 0.6227, 0.6965, 0.0276]]}, "structure_after_r2scan": {"lattice_angstrom": [[11.183, 0.145, -0.176], [0.145, 11.19, 0.194], [-0.176, 0.194, 11.332]], "sites_fractional": [["Zr", 0.3551, 0.4643, 0.6725], ["O", 0.1935, 0.7607, 0.4845], ["N", 0.4962, 0.5578, 0.0345], ["Zr", 0.7812, 0.4118, 0.0834], ["Zn", 0.0462, 0.7213, 0.4078], ["Zr", 0.322, 0.6185, 0.9488], ["O", 0.2025, 0.5741, 0.6564], ["Zr", 0.9411, 0.8956, 0.8546], ["Zr", 0.8189, 0.7788, 0.6207], ["O", 0.5859, 0.9974, 0.7109], ["Zn", 0.3912, 0.5015, 0.3976], ["N", 0.4267, 0.079, 0.114], ["Zr", 0.2844, 0.9157, 0.4754], ["Zn", 0.267, 0.8987, 0.9064], ["Zr", 0.6572, 0.6041, 0.7703], ["Zn", 0.5273, 0.5315, 0.2145], ["Zr", 0.9033, 0.8761, 0.1459], ["Zr", 0.4825, 0.852, 0.7402], ["Zr", 0.1881, 0.0924, 0.7203], ["O", 0.9028, 0.9307, 0.6786], ["O", 0.8821, 0.3052, 0.196], ["O", 0.7461, 0.6986, 0.4545], ["O", 0.3678, 0.9105, 0.2973], ["Zr", 0.2633, 0.0444, 0.2085], ["O", 0.6342, 0.7544, 0.6477], ["O", 0.7129, 0.9954, 0.1229], ["Zn", 0.0373, 0.5346, 0.6531], ["O", 0.0733, 0.3072, 0.991], ["O", 0.9837, 0.4791, 0.8038], ["N", 0.3171, 0.7561, 0.8194], ["N", 0.6057, 0.1341, 0.3079], ["O", 0.2727, 0.4208, 0.4809], ["O", 0.8217, 0.2737, 0.9566], ["O", 0.6168, 0.4281, 0.8112], ["Zr", 0.1095, 0.6329, 0.1404], ["O", 0.4315, 0.8297, 0.5613], ["O", 0.0458, 0.7409, 0.7942], ["N", 0.9293, 0.015, 0.015], ["O", 0.0915, 0.2841, 0.3505], ["Zr", 0.1775, 0.7514, 0.6847], ["O", 0.4938, 0.3841, 0.3079], ["Zr", 0.7533, 0.0201, 0.3748], ["N", 0.4765, 0.6389, 0.3506], ["Zr", 0.5469, 0.958, 0.1891], ["Zr", 0.7559, 0.0655, 0.6584], ["O", 0.1616, 0.0056, 0.3604], ["N", 0.3403, 0.4557, 0.8547], ["Zr", 0.2549, 0.2327, 0.4768], ["O", 0.6082, 0.8867, 0.3484], ["Zn", 0.1005, 0.4544, 0.4056], ["O", 0.1944, 0.9294, 0.632], ["O", 0.7742, 0.7564, 0.1462], ["Zn", 0.5064, 0.1051, 0.4392], ["O", 0.9887, 0.4205, 0.5391], ["O", 0.5114, 0.2122, 0.8599], ["Zr", 0.0936, 0.1102, 0.9854], ["N", 0.7322, 0.3888, 0.4635], ["O", 0.7019, 0.5324, 0.1859], ["O", 0.6188, 0.1723, 0.5764], ["O", 0.6164, 0.3123, 0.084], ["N", 0.8065, 0.2504, 0.696], ["O", 0.4847, 0.5779, 0.6691], ["Zn", 0.2356, 0.3398, 0.9272], ["O", 0.1404, 0.5909, 0.9695], ["O", 0.9668, 0.687, 0.565], ["O", 0.776, 0.0181, 0.8406], ["O", 0.1594, 0.4821, 0.2333], ["O", 0.0355, 0.1768, 0.7965], ["Zr", 0.4653, 0.1496, 0.69], ["Zr", 0.0169, 0.1196, 0.3754], ["Zr", 0.9463, 0.6158, 0.9122], ["Zr", 0.926, 0.3105, 0.8178], ["N", 0.3701, 0.0854, 0.527], ["O", 0.2814, 0.2448, 0.6692], ["Zn", 0.8827, 0.2827, 0.5363], ["Zr", 0.7698, 0.1012, 0.9887], ["O", 0.5153, 0.8041, 0.1142], ["Zn", 0.653, 0.2896, 0.3635], ["O", 0.9085, 0.9856, 0.2913], ["Zn", 0.4043, 0.0951, 0.9415], ["O", 0.9699, 0.7739, 0.0067], ["O", 0.7343, 0.9313, 0.5303], ["O", 0.9609, 0.5745, 0.3519], ["Zn", 0.3884, 0.743, 0.234], ["Zr", 0.5701, 0.7518, 0.4629], ["O", 0.1039, 0.1516, 0.1666], ["Zr", 0.4627, 0.249, 0.192], ["O", 0.0355, 0.7729, 0.2368], ["N", 0.3673, 0.0063, 0.7906], ["O", 0.2083, 0.9721, 0.0554], ["O", 0.278, 0.6911, 0.117], ["O", 0.5801, 0.7515, 0.8744], ["O", 0.3674, 0.3246, 0.0597], ["O", 0.8238, 0.7367, 0.8024], ["Zr", 0.6625, 0.3637, 0.6352], ["O", 0.3242, 0.197, 0.3011], ["O", 0.1129, 0.1462, 0.5406], ["O", 0.4801, 0.3354, 0.6228], ["Zr", 0.8308, 0.5346, 0.4827], ["Zr", 0.5028, 0.3793, 0.9404], ["Zn", 0.8576, 0.6109, 0.2129], ["N", 0.8602, 0.1305, 0.4672], ["N", 0.9512, 0.5172, 0.0896], ["O", 0.758, 0.5662, 0.9459], ["Zr", 0.0523, 0.3465, 0.1659], ["O", 0.1044, 0.9699, 0.8488], ["N", 0.767, 0.5332, 0.6521], ["O", 0.2415, 0.1671, 0.8986], ["Zr", 0.6278, 0.6842, 0.0387]]}, "run_times": ["r²SCAN and HSE06 on the channel's crystal in our DFT code (8 atoms): 8 s on 16 vCPUs (Intel Xeon).", "melt, quench and vibrations of the glass with PET-MAD, 6 runs (109 atoms): 2,217 to 3,262 s each on 4 vCPUs (AMD EPYC).", "r²SCAN relaxation of the glass in our DFT code, 6 runs (109 atoms): 235 to 1,387 s each on 16 vCPUs (AMD EPYC, Intel Xeon).", "levels of the glass in our DFT code, once with HSE06 and twice with dielectric-dependent PBE0, 6 runs (109 atoms): 264 to 502 s each on 16 vCPUs (AMD EPYC, Intel Xeon).", "melt and quench of the insulator on the channel with PET-MAD, 10 runs (281 atoms): 1,092 to 2,116 s each on 16 vCPUs (AMD EPYC, Intel Xeon).", "r²SCAN relaxation of the stack in our DFT code, 10 runs (377 atoms): 192 to 466 s each on 16 vCPUs (AMD EPYC, Intel Xeon)."]}